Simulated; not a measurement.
{"formula": "Ta4Co5As5", "space_group": "I-4", "property": "point defect", "of": {"defect": "C on As's site", "site": ["As", "8g", 0.0946, 0.2124, 0.7512]}, "method": {"name": "HSE06 supercell at one k-point, with the atoms held where r²SCAN left them after a search in PBEsol, and corrected for its size", "program": "VASP 6.6.1, with our DFT code for the band gap and the permittivities, and pydefect 0.10.1 for the correction"}, "notes": ["Charges from +1 to −1 were calculated, in a supercell of 56 atoms whose images lie 10.5 Å apart. There, at one mean-value k-point, away from Γ, VASP relaxed twelve defect structures with PBEsol, and then, with r²SCAN, the best at each charge that the defect held. A relaxation stops, often at its first step in the second functional, once it is predicted to gain under 4 meV more in the first or 8 meV in the second, and that gain is counted. One that runs out of steps may have up to 50 meV left. The size correction (after Kumagai and Oba) uses a static permittivity of 25. Of two sites it is on the one that is lowest at a charge of −1, by 0.30 eV in PBEsol. Its other charges were started only there, and on another site its levels may differ.", "Each charge's spin was chosen at a k-point that splits degenerate levels, and in PBEsol unless another came close there, so a higher one may be the true one. Only the nearest neighbours are listed, so longer bonds may be left out.", "HSE06 may make the gap of a non-magnetic compound of Co far too wide, as it does pyrite's by over 1 eV, so levels may lie nearer one edge or both than is given.", "The remaining notes are on the crystal's structure and ground state.", "The gap in r²SCAN is typically 20 to 30% too narrow, by our tests."], "caution": "Some of these results are doubtful; see the notes after them.", "structure": {"cell": {"a": 8.854, "c": 5.656}, "sites": [["Ta", "8g", 0.0979, 0.2003, 0.2517], ["Co", "2a", 0, 0, 0], ["Co", "8g", 0.1061, 0.7095, 0.4876], ["As", "2c", 0, 0.5, 0.25], ["As", "8g", 0.0946, 0.2124, 0.7512]], "relaxed_in": "r²SCAN", "starting_structure": "a calculated one from the Open Quantum Materials Database"}, "values": {"host_band_gap_eV": 1.89, "stable_charges": [1, 0, -1], "transition_levels": [{"charges": "+1/0", "above_valence_band_eV": 0.67, "below_conduction_band_eV": 1.22}, {"charges": "0/-1", "above_valence_band_eV": 1.41, "below_conduction_band_eV": 0.48}]}, "ground_state": {"method": "r²SCAN", "program": "our DFT code", "energy_above_hull_meV_per_atom": 0, "magnetic_order": "none"}, "notes_on_the_results": {"notes": ["VASP then ran HSE06 on three of the defect's structures and on the perfect cell, with the atoms held. Those are the states that were stable in r²SCAN or might become so, and the hybrid hasn't tested any other charge. The valence-band top is the perfect cell's highest level, moved by r²SCAN's step from its k-point to the true top, and the gap of 1.9 eV is HSE06's by our DFT code. These values leave out spin–orbit coupling, which narrows the ground state's gap by 0.02 eV.", "As the Fermi level rises through the gap, the defect's charge goes from +1 to 0, then −1. (+1/0) lies 0.67 eV above the valence-band top and 1.22 eV below the conduction-band bottom. (0/−1) lies 1.41 eV above the valence-band top and 0.48 eV below the conduction-band bottom.", "Counting from the valence-band top, the study from r²SCAN's energies, in the same gap, has (+1/0) at 0.56 eV; (0/−1) at 1.09 eV.", "At a charge of −1, it has 4 Co at 2.13 to 2.57 Å and 5 Ta at 2.54 to 2.77 Å, where As had 4 Co at 2.39 to 2.49 Å and 5 Ta at 2.80 to 2.90 Å, and lies 0.3 Å off the site. At a charge of 0, with one unpaired electron and 70% of the atoms' spin on one Co, it has 4 Co at 2.14 to 2.56 Å and 5 Ta at 2.54 to 2.78 Å, where As had 4 Co at 2.39 to 2.49 Å and 5 Ta at 2.80 to 2.90 Å, and lies 0.3 Å off the site. At a charge of +1, with two unpaired electrons and 69% of the atoms' spin on three Co, it has 3 Co at 2.09 to 2.17 Å and 5 Ta at 2.44 to 3.03 Å, where As had 4 Co at 2.39 to 2.49 Å and 5 Ta at 2.80 to 2.90 Å (of which 1 Co is now 3.16 Å away), and lies 0.4 Å off the site.", "In r²SCAN another spin lay about as low at a charge of +1. The hybrid wasn't run with that spin, so such a charge may be more stable than it seems here."], "on_the_method": {"known_error": "Only two deep acceptors' levels were checked, which were 0.06 and 0.13 eV deeper than measured."}}, "run_times": {"this_property": ["Our DFT code, r²SCAN single point (14 atoms, 45 k-points): 15 s on 4 vCPUs (AMD EPYC).", "Our DFT code, HSE06 single point with band energies (14 atoms, 81 k-points, bands at 7 k-points): 3.9 min on 16 vCPUs (AMD EPYC).", "Our DFT code, r²SCAN single point with band energies (14 atoms, 5×5×5 k-mesh, bands at 4 k-points): 26 s on 4 vCPUs (AMD EPYC).", "Our DFT code, r²SCAN DFPT Γ-point phonons, permittivity and Born charges with their ground state (14 atoms, 96 k-points, further k-points of its own for the field's response): 77 s on 16 vCPUs (AMD EPYC).", "pydefect, finite-size charge corrections, 14 runs: 2 to 5 s each on 4 vCPUs (AMD EPYC), summing to 43 s.", "Its runs, timed or not, include those on the perfect crystal, and the semilocal search for the defect's structures."]}}